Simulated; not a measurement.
{"formula": "ZrTa2N", "space_group": "P4/nmm", "property": "plasma frequency and Fermi velocity", "method": {"name": "r²SCAN", "program": "The DFT code and BoltzTraP2 26.3.1", "known_error": "In our tests on 28 metals, its plasma frequencies missed the measured ones by 13% in the median and were mostly too high, most of all in the magnets Fe and FeSn, at 1.7 and 2.6 times the measured."}, "notes": ["BoltzTraP2 interpolated the bands from 7163 irreducible k-points. The sums over the Fermi surface are at 300 K, without spin–orbit coupling. The plasma frequency is Drude's, unscreened. All electrons are taken to have one mean free path λ, which isn't calculated. Correlations that make electrons heavier are left out."], "values": {"plasma_frequency_eV": 4.53, "rms_fermi_velocity_1e5_m_per_s": 4.38, "resistivity_times_mean_free_path_1e-16_ohm_m2": 11.6, "lowest_plasma_frequency_eV": 3.84, "highest_plasma_frequency_eV": 4.83, "resistivity_times_mean_free_path_along_best_axis_1e-16_ohm_m2": 10.6, "resistivity_times_mean_free_path_along_worst_axis_1e-16_ohm_m2": 14.4}, "structure": {"origin_choice": 2, "cell": {"a": 3.323, "c": 11.156}, "sites": [["Zr", "2c", 0.25, 0.25, 0.0991], ["Ta", "2c", 0.25, 0.25, 0.4263], ["Ta", "2c", 0.25, 0.25, 0.7122], ["N", "2c", 0.25, 0.25, 0.8998]], "relaxed_in": "r²SCAN", "starting_structure": "a calculated one from the Alexandria database"}, "ground_state": {"method": "r²SCAN", "program": "dft", "energy_above_hull_meV_per_atom": 36, "magnetic_order": "none"}, "notes_on_the_results": {"notes": ["The plasma frequency is 4.83 eV in the ab plane and 3.84 along c, with a root mean square of 4.53.", "The resistivity times λ is 10.6 × 10⁻¹⁶ Ω m² in the ab plane and 14.4 along c, with a harmonic mean of 11.6."]}, "run_times": {"this_property": ["r²SCAN single point with band energies, 2 runs (8 atoms, 392 k-points): 10 s (bands at 72 k-points) and 12 s (bands at 164 k-points) on 4 vCPUs (AMD EPYC).", "r²SCAN single point with band energies, 13 runs (8 atoms, 392 k-points): from 8 s (bands at 320 k-points) to 36 s (bands at 1,323 k-points) on 16 vCPUs, summing to 3.2 min.", "BoltzTraP2, band interpolation and Boltzmann transport, 5 runs (8 atoms, 7 bands): from 4 s (72 irreducible k-points) to 44 s (2,646 irreducible k-points) on 4 vCPUs (Intel Xeon), summing to 68 s.", "BoltzTraP2, band interpolation and Boltzmann transport (8 atoms, 7 bands, 7,163 irreducible k-points): 4.7 min on 32 vCPUs (AMD EPYC).", "Together these used 3.5 vCPU-hours."]}}